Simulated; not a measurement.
{"material": "GaN with Zn on 8.33% of the cation sites and Si on 8.33% of the cation sites, as a (0001) film at 0% biaxial strain", "wanted": "its permittivity, stiffness and piezoelectric constants", "series": ["GaN with 4 X on cation sites and 4 Si on cation sites, in a cell of 48 formula units, as a film at 0% strain: the element X changes", "GaN with 4 Zn on cation sites and 4 X on cation sites, in a cell of 48 formula units, as a film at 0% strain: the element X changes", "GaN with n Zn on cation sites and n Si on cation sites, in a cell of 48 formula units, as a film at 0% strain: the number n changes", "GaN with 4 Zn on cation sites and 4 Si on cation sites, in a cell of 48 formula units, as a film: the strain changes"], "method": "Plane-wave PAW DFT in our DFT code, at 0 K, in a neutral periodic cell of 48 formula units, Ga40Zn4Si4N48, with a smooth cutoff centred at 570 eV (510 in HSE06). Structures were searched with the learned potential PET-MAD, and relaxed on the forces of r²SCAN+rVV10. The cations are in one fixed quasi-random arrangement. The film is a bulk cell with no surfaces, whose plane is held at this strain from the same composition's stress-free wurtzite phase (positive is tensile). Its height is free. Values in r²SCAN, PBEsol and LDA are each relaxed again in that functional, on its own lattice. Gaps are between the last filled and the first empty level on four k-points that include Γ, after a search for lower electronic states, and HSE06's are on the r²SCAN+rVV10 structures. Optical permittivities and Born charges are by perturbation theory, on k-points that our DFT code refines. The ions' harmonic response, the stiffness and the Berry phases are by finite differences on a shifted 2×2×2 k-mesh.", "definitions": "Permittivities are relative and at fixed strain, stiffnesses are at fixed field, and piezoelectric constants are the proper ones. All are those of one domain, with no part from moving walls, hopping defects or a change of phase. Axis 3 is c, from a cation to the anion that it bonds along c, and the tensors are averaged about it. d33f = e33/C33 and e31f = e31 − e33·C13/C33 are a clamped film's, kt² = e33²/(e33² + ε₀·ε33·C33), and the sound speed is the longitudinal one at open circuit. Stiffnesses are the slopes of the stress in the strained state, and C13 is that of σ3. The effective polar frequency is that at which one vibration with all the Born charges' strength would give the ions' part of the permittivity. The shifts are means along axis 3, for a field or a strain along it, and linearity is tested only there. Coordinations are Hoppe's effective ones.", "known_errors": ["Mean errors of r²SCAN+rVV10 against measurements at room temperature, with marks that were set beforehand: undoped wurtzites' stiffness, 5% on 15 values (mark 10%); undoped wurtzites' piezoelectric constants, 17% on 6 values (mark 20%); undoped wurtzites' static permittivity, 8% on 5 values (mark 15%); d33 in wurtzite alloys other than AlScN, 57% on 4 values (mark 30%), which misses; their gain in d33, 37% on 6 changes with doping (mark 50%); wurtzites' optical permittivity, 12% on 11 values (mark 10%) and 37% on 5 changes with doping (mark 50%), which misses.", "For GaN alone, the sizes were off by these amounts: static permittivity +0 to +1% (2 values); stiffness −2 to +5% (5 values); optical permittivity +1% (1 value).", "Most alloys' measured values are films' or resonators', and laboratories differ by up to about half, so that error may not all be the method's. Strained films, GaN's piezoelectric constants and hosts other than AlN, GaN and ZnO weren't checked against measurements.", "Against denser k-meshes, in three alloys, the semilocal permittivities, stiffnesses and e33 moved by 0.2% at most, and the shears' e by under 2%.", "In 8 polar cells VASP, along our DFT code's patterns of shifts, differed on average by 12.6% in the ions' part of ε33, 1.2% in e33 and 0.3% in C33.", "In 12 nitride alloys, the standard deviation between two or three quasi-random arrangements was 0 to 8% in e33, 1 to 12% in d33f and 0 to 5% in ε33."], "phases": {"wurtzite": {"static_permittivity_33": {"r²SCAN+rVV10": 10.88, "r²SCAN": 10.99, "PBEsol": 11.59, "LDA": 11.09}, "static_permittivity_11": {"r²SCAN+rVV10": 9.79, "r²SCAN": 9.87, "PBEsol": 10.4, "LDA": 9.99}, "optical_permittivity_33": {"r²SCAN+rVV10": 5.54, "r²SCAN": 5.53, "PBEsol": 6.05, "LDA": 5.85}, "optical_permittivity_11": {"r²SCAN+rVV10": 5.35, "r²SCAN": 5.34, "PBEsol": 5.83, "LDA": 5.64}, "e33_C_per_m2": {"r²SCAN+rVV10": 0.74, "r²SCAN": 0.67, "PBEsol": 0.71, "LDA": 0.78}, "e31_C_per_m2": {"r²SCAN+rVV10": -0.45, "r²SCAN": -0.41, "PBEsol": -0.44, "LDA": -0.48}, "e15_C_per_m2": {"r²SCAN+rVV10": -0.3, "r²SCAN": -0.27, "PBEsol": -0.28, "LDA": -0.31}, "d33f_pm_per_V": {"r²SCAN+rVV10": 1.88, "r²SCAN": 1.72, "PBEsol": 1.91, "LDA": 1.95}, "e31f_C_per_m2": {"r²SCAN+rVV10": -0.63, "r²SCAN": -0.58, "PBEsol": -0.62, "LDA": -0.68}, "thickness_coupling_kt2_percent": {"r²SCAN+rVV10": 1.4, "r²SCAN": 1.2, "PBEsol": 1.3, "LDA": 1.5}, "C33_GPa": {"r²SCAN+rVV10": 395, "r²SCAN": 390, "PBEsol": 373, "LDA": 400}, "C11_GPa": {"r²SCAN+rVV10": 360, "r²SCAN": 357, "PBEsol": 339, "LDA": 362}, "C12_GPa": {"r²SCAN+rVV10": 136, "r²SCAN": 132, "PBEsol": 128, "LDA": 138}, "C13_GPa": {"r²SCAN+rVV10": 100, "r²SCAN": 96, "PBEsol": 95, "LDA": 102}, "C44_GPa": {"r²SCAN+rVV10": 95, "r²SCAN": 96, "PBEsol": 90, "LDA": 94}, "sound_speed_along_c_km_per_s": {"r²SCAN+rVV10": 8.21, "r²SCAN": 8.17, "PBEsol": 8.0, "LDA": 8.18}, "gap_eV": {"r²SCAN+rVV10": 1.99, "r²SCAN": 2.0, "PBEsol": 1.53, "LDA": 1.75, "HSE06": 2.92}, "lattice_constants_A": {"r²SCAN+rVV10": [3.162, 5.157], "r²SCAN": [3.169, 5.168], "PBEsol": [3.168, 5.168], "LDA": [3.138, 5.123]}, "what_explains_them_in_r²SCAN+rVV10": {"c_over_a": 1.631, "mean_u": 0.3766, "least_and_most_buckling_of_a_column_A": [0.58, 0.72], "volume_per_cation_site_A3": 22.33, "density_g_per_cm3": 5.941, "by_element": {"Ga": {"coordination": 3.9, "bond_A": 1.938, "bader_charge_e": 1.67, "born_charge_11_33_e": [2.65, 2.78], "shift_against_N_pm_per_MV_per_cm": 0.25, "shift_against_N_pm_per_percent_of_strain": 0.83}, "Zn": {"coordination": 4.0, "bond_A": 2.009, "bader_charge_e": 1.12, "born_charge_11_33_e": [1.86, 2.01], "shift_against_N_pm_per_MV_per_cm": 0.25, "shift_against_N_pm_per_percent_of_strain": 0.84}, "Si": {"coordination": 4.0, "bond_A": 1.783, "bader_charge_e": 3.13, "born_charge_11_33_e": [3.16, 3.29], "shift_against_N_pm_per_MV_per_cm": 0.14, "shift_against_N_pm_per_percent_of_strain": 0.62}, "N": {"coordination": 3.8, "bond_A": 1.922, "bader_charge_e": -1.75, "born_charge_11_33_e": [-2.63, -2.76]}}, "mean_stress_in_the_plane_GPa": 0.0, "effective_polar_frequency_11_33_per_cm": [551, 528], "ions'_part_of_the_permittivity_33": {"linear": 5.34, "between fields of ±1 MV/cm": 5.34}, "with_the_ions_clamped": {"e33_C_per_m2": -0.85, "C33_GPa": 472}, "ions'_part_of_e33_C_per_m2": {"linear": 1.6, "between strains of ±0.5%": 1.6}}}}, "changes": {"from": "GaN with Zn on 8.33% of the cation sites and Si on 8.33% of the cation sites, stress-free", "the wurtzite phase's static permittivity along c": {"r²SCAN+rVV10": 0.0, "r²SCAN": 0.0, "PBEsol": 0.0, "LDA": 0.0, "methods_agree_on_the_sign": "too close to tell"}, "the wurtzite phase's e33, in C/m²": {"r²SCAN+rVV10": 0.0, "r²SCAN": 0.0, "PBEsol": 0.0, "LDA": 0.0, "methods_agree_on_the_sign": "too close to tell"}, "the wurtzite phase's d33 with its plane clamped, in pm/V": {"r²SCAN+rVV10": 0.0, "r²SCAN": 0.0, "PBEsol": 0.0, "LDA": 0.0, "methods_agree_on_the_sign": "too close to tell"}, "the wurtzite phase's thickness coupling kt², in %": {"r²SCAN+rVV10": 0.0, "r²SCAN": 0.0, "PBEsol": 0.0, "LDA": 0.0, "methods_agree_on_the_sign": "too close to tell"}, "the wurtzite phase's C33, in GPa": {"r²SCAN+rVV10": 0, "r²SCAN": 0, "PBEsol": 0, "LDA": 0, "methods_agree_on_the_sign": "too close to tell"}}, "r²SCAN+rVV10_structure_of_the_wurtzite_phase": {"cell_A": [[9.487, 0.0, 0.0], [0.0, 10.954, 0.0], [0.0, 0.0, 10.315]], "fractional_positions": {"Ga": "0.9984 0.9989 0.9990; 0.1679 0.2497 0.9975; 0.0005 0.1678 0.2502; 0.1660 0.4156 0.2515; 0.0028 0.9994 0.5017; 0.1703 0.2484 0.5023; 0.9995 0.1674 0.7505; 0.1705 0.4182 0.7448; 0.0000 0.4987 0.9972; 0.1707 0.7492 0.9981; 0.9985 0.6646 0.2521; 0.1689 0.9170 0.2527; 0.0012 0.5012 0.5016; 0.1642 0.7512 0.5025; 0.0010 0.6677 0.7505; 0.1675 0.9161 0.7510; 0.3356 0.9983 0.9972; 0.5009 0.2514 0.9976; 0.3341 0.1658 0.2508; 0.4980 0.4175 0.2512; 0.4958 0.2491 0.5044; 0.3353 0.1646 0.7503; 0.3337 0.5021 0.9973; 0.4985 0.7476 0.9956; 0.5021 0.9193 0.2526; 0.5015 0.7508 0.4991; 0.4994 0.9149 0.7509; 0.8312 0.2517 0.9981; 0.6640 0.1683 0.2515; 0.6635 0.0000 0.5021; 0.8329 0.2481 0.4999; 0.6649 0.1677 0.7510; 0.8318 0.4173 0.7482; 0.6665 0.5001 0.9958; 0.8312 0.7511 0.9979; 0.8296 0.9192 0.2534; 0.6651 0.5007 0.4993; 0.8342 0.7522 0.5011; 0.6661 0.6664 0.7473; 0.8334 0.9172 0.7510", "Zn": "0.3332 0.9997 0.5039; 0.4983 0.4191 0.7482; 0.3348 0.6662 0.7466; 0.6668 0.0007 0.9987", "Si": "0.3352 0.6608 0.2523; 0.3319 0.4990 0.4985; 0.8344 0.4181 0.2518; 0.6680 0.6637 0.2532", "N": "0.9987 0.9988 0.1889; 0.1667 0.2520 0.1873; 0.0012 0.1689 0.4374; 0.1773 0.4238 0.4398; 0.0001 0.0019 0.6892; 0.1665 0.2501 0.6894; 0.9988 0.1679 0.9407; 0.1678 0.4177 0.9369; 0.9876 0.4933 0.1935; 0.1820 0.7392 0.1959; 0.9985 0.6652 0.4371; 0.1620 0.9119 0.4356; 0.9998 0.4995 0.6875; 0.1610 0.7521 0.6862; 0.0006 0.6658 0.9439; 0.1657 0.9155 0.9422; 0.3347 0.9978 0.1872; 0.4997 0.2544 0.1888; 0.3330 0.1723 0.4348; 0.4873 0.4253 0.4400; 0.3329 0.9986 0.6965; 0.4993 0.2465 0.6877; 0.3339 0.1669 0.9403; 0.4992 0.4197 0.9469; 0.3312 0.5105 0.1933; 0.5015 0.7289 0.2001; 0.3334 0.6524 0.4270; 0.5039 0.9117 0.4355; 0.3272 0.4990 0.6635; 0.5067 0.7508 0.6817; 0.3332 0.6652 0.9419; 0.4966 0.9106 0.9395; 0.6669 0.0024 0.1940; 0.8313 0.2670 0.1932; 0.6648 0.1698 0.4388; 0.8339 0.4170 0.4233; 0.6673 0.0005 0.6894; 0.8337 0.2517 0.6863; 0.6673 0.1737 0.9376; 0.8336 0.4188 0.9377; 0.6806 0.5059 0.2000; 0.8180 0.7429 0.1936; 0.6688 0.6650 0.4230; 0.8334 0.9178 0.4404; 0.6731 0.5031 0.6816; 0.8338 0.7496 0.6875; 0.6668 0.6655 0.9385; 0.8388 0.9128 0.9372"}}, "run_times": ["one phase's search with PET-MAD, and its r²SCAN+rVV10 relaxations in our DFT code, 2 runs (96 atoms): 94 to 130 s each on 8 vCPUs (AMD EPYC).", "one phase's r²SCAN+rVV10 relaxations in our DFT code as a clamped film, with starts and steps from PET-MAD (96 atoms): 131 s on 8 vCPUs (AMD EPYC).", "r²SCAN+rVV10 relaxations and responses to fields and strains, for 1 phase, in our DFT code (96 atoms): 115 s on one H100.", "the phases relaxed again in r²SCAN, in our DFT code, with steps from PET-MAD (96 atoms): 203 s on 8 vCPUs (Intel Xeon).", "r²SCAN relaxations and responses to fields and strains, for 1 phase, in our DFT code (96 atoms): 75 s on one H100.", "the phases relaxed again in PBEsol, in our DFT code, with steps from PET-MAD (96 atoms): 49 s on 8 vCPUs (AMD EPYC).", "PBEsol relaxations and responses to fields and strains, for 1 phase, in our DFT code (96 atoms): 68 s on one H100.", "the phases relaxed again in LDA, in our DFT code, with steps from PET-MAD (96 atoms): 170 s on 8 vCPUs (Intel Xeon).", "LDA relaxations and responses to fields and strains, for 1 phase, in our DFT code (96 atoms): 59 s on one H100.", "HSE06 single points in our DFT code, with a search for lower electronic states (96 atoms): 12 s on one H100."]}